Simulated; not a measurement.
{"formula": "C7H4BrN3O2", "space_group": "P2_1/c", "property": "relaxed structure and formation energy", "method": {"name": "r²SCAN+rVV10", "program": "dft", "known_error": "On molecular and organic crystals with hydrogen in our tests, none with a Hubbard U, it put 14 formation energies 0.1 eV per atom below their measured enthalpies, and made volumes 5% too small, on average. Its competing phases and elements may have used any of our builds. Put on one zero, their energies agreed within 0.13 meV per atom in nine of ten, but about one magnetic run in fifty ended in another state."}, "notes": ["The hull is built from a list of measured and predicted phases of these elements, in the same method. Most of those were relaxed by a learned potential and then loosely by DFT, which in a few left the potential's cell as it was.", "The formation energy leaves out zero-point energy, which matters with so much hydrogen, and in our tests those of compounds rich in N–H bonds lay 0.06 to 0.19 eV per atom below their measured enthalpies.", "The cohesive energy is relative to free atoms, and not to free molecules.", "An organic compound can lie far above the hull and still keep, since its bonds change only over high barriers.", "The groups are judged by their atoms' distances, and leave out bonds to metals.", "A label such as C1 counts that element's sites, in the structure's order.", "The formation energy is relative to graphite, H₂ molecules, O₂ molecules, N₂ molecules and solid Br₂.", "Our list of phases has no other structure of this formula, so none was compared."], "caution": "Some of these results are doubtful; see the notes after them.", "structure": {"cell": {"a": 4.148, "b": 14.779, "c": 13.169, "beta": 103.42}, "sites": [["C", "4e", 0.032, 0.1571, 0.1938], ["C", "4e", 0.0374, 0.5795, 0.2565], ["C", "4e", 0.0471, 0.7433, 0.2744], ["C", "4e", 0.1835, 0.5874, 0.1723], ["C", "4e", 0.1913, 0.7508, 0.1911], ["C", "4e", 0.2662, 0.5087, 0.123], ["C", "4e", 0.2657, 0.6738, 0.1358], ["H", "4e", 0.0079, 0.1975, 0.6842], ["H", "4e", 0.0192, 0.0137, 0.2164], ["H", "4e", 0.4663, 0.6267, 0.0161], ["H", "4e", 0.4736, 0.7421, 0.0324], ["O", "4e", 0.2484, 0.2194, 0.0652], ["O", "4e", 0.2751, 0.0735, 0.0845], ["N", "4e", 0.1943, 0.1489, 0.1091], ["N", "4e", 0.3424, 0.0543, 0.5818], ["N", "4e", 0.4091, 0.6809, 0.0561], ["Br", "4e", 0.2969, 0.634, 0.6458]], "relaxed_in": "r²SCAN+rVV10", "before_relaxation": {"source": "a measured one from the Crystallography Open Database", "space_group": "P2_1/c", "cell": {"a": 4.249, "b": 14.909, "c": 13.329, "beta": 102.34}, "sites": [["C", "4e", 0.0289, 0.1576, 0.1945], ["C", "4e", 0.041, 0.5804, 0.2568], ["C", "4e", 0.0478, 0.742, 0.2737], ["C", "4e", 0.1867, 0.5882, 0.1739], ["C", "4e", 0.1937, 0.7495, 0.1922], ["C", "4e", 0.2669, 0.5082, 0.1244], ["C", "4e", 0.2691, 0.6727, 0.1383], ["H", "4e", 0.0009, 0.2059, 0.6916], ["H", "4e", 0.0104, 0.0231, 0.2201], ["H", "4e", 0.4613, 0.6319, 0.027], ["H", "4e", 0.4629, 0.7337, 0.0382], ["O", "4e", 0.2477, 0.2189, 0.0668], ["O", "4e", 0.269, 0.0744, 0.0842], ["N", "4e", 0.1909, 0.1487, 0.1092], ["N", "4e", 0.3399, 0.053, 0.5832], ["N", "4e", 0.4144, 0.6803, 0.0587], ["Br", "4e", 0.2966, 0.6364, 0.647]]}}, "values": {"formation_energy_eV_per_atom": -0.011, "energy_above_hull_meV_per_atom": 450, "cohesive_energy_eV_per_atom": 5.0, "band_gap_eV": 1.87, "gap_is_direct": true, "least_direct_gap_eV": 1.87, "density_g_per_cm3": 2.05, "volume_Å3_per_atom": 11.55, "magnetic_order": "none", "covalent_groups_of_non_metals_per_formula_unit": {"C7H4BrN3O2": 1}, "dimensions_of_bonding": 0, "is_polar": false, "nearest_neighbours_Å": {"H–N": 1.01, "C–H": 1.08, "C–N": 1.16, "O–N": 1.23, "C–C": 1.37, "C–Br": 1.89}, "neighbours": {"C1 and C7": "2 C at 1.38 to 1.43 Å and 1 N at 1.32 to 1.43 Å", "C2 and C3": "1 H at 1.08 Å and 2 C at 1.37 to 1.40 Å (C–C–C 119°)", "C4": "3 C (1 at 1.39, 1 at 1.41 and 1 at 1.43 Å)", "C5": "2 C at 1.37 and 1.42 Å (122° apart) and 1 Br at 1.89 Å", "C6": "1 N at 1.16 Å and 1 C at 1.41 Å (N–C–C 178°)", "H1 and H2": "1 C at 1.08 Å", "H3": "1 N at 1.02 Å, facing 1 N at 1.98 Å (N–H···N 160°)", "H4": "1 N at 1.01 Å, facing 1 O at 2.00 Å (N–H···O 133°)", "O1 and O2": "1 N at 1.23 to 1.24 Å", "N1": "2 O at 1.23 and 1.24 Å (123° apart) and 1 C at 1.43 Å", "N2": "1 C at 1.16 Å", "N3": "2 H at 1.01 and 1.02 Å (116° apart) and 1 C at 1.32 Å", "Br": "1 C at 1.89 Å"}, "lowest_mixture_of_other_formulas": [{"formula": "NH4Br", "space_group": "P-43m", "share_of_atoms": 0.353, "formation_energy_eV_per_atom": -0.6, "structure_is_from": "the Materials Project"}, {"formula": "C", "share_of_atoms": 0.353}, {"formula": "CO2", "space_group": "Pa-3", "share_of_atoms": 0.176, "formation_energy_eV_per_atom": -1.384, "structure_is_from": "the Materials Project"}, {"formula": "N2", "space_group": "P4_2/mnm", "share_of_atoms": 0.118, "formation_energy_eV_per_atom": -0.047, "structure_is_from": "the Materials Project"}], "energy_above_that_mixture_meV_per_atom": 450}, "measured": ["Measured at 150 K: a = 4.249 Å, b = 14.909 Å, c = 13.329 Å and β = 102.34° (Glidewell et al., Acta Crystallographica C, 2002; COD 2012528). The relaxed volume is 4.8% smaller. In the measured cell, the relaxed fractional coordinates put every atom but H within 0.04 Å of its measured place, and every H within 0.17 Å. A measured place of H is often rough, above all where it was found with X-rays, which hardly see H and put it too near the atom that it is bonded to."], "notes_on_the_results": {"notes": ["DFT reaches this structure both by itself and after a learned potential has taken the relaxation's first steps. No distortion of lower symmetry was looked for, except any that an order of spins or orbitals brings, so the crystal may be unstable against one.", "The strongest bonds, judged by their lengths, form separate C₇H₄O₂N₃Br groups, and the shortest contact between those is H–N at 1.98 Å. Between atoms other than H it is O–N at 2.79 Å.", "No moments survive from a start with parallel spins.", "The band gap is direct, at the zone-boundary point k = (0.5, 0, 0). Here k is in the reciprocal axes of the conventional cell.", "In our tests on crystals of molecules, so narrow a gap in r²SCAN+rVV10 was typically 25 to 40% narrower than HSE06's, which may itself be too narrow."]}, "run_times": {"relaxation_and_ground_state": ["The learned potential PET-MAD, first guess at the structure, which DFT may not use (68 atoms): 32 s on 4 vCPUs (AMD EPYC).", "r²SCAN+rVV10 single point, 2 runs (68 atoms, 12 k-points, spin-polarised): 17 to 28 s each on 16 vCPUs (Intel Xeon).", "r²SCAN+rVV10 relaxation, 5 runs (68 atoms): from 12 s (12 k-points, 2 steps) to 41 s (12 k-points, 13 steps) on 16 vCPUs (Intel Xeon), summing to 2.3 min.", "r²SCAN+rVV10 single point with band energies, 2 runs (68 atoms, 12 k-points): 19 s (bands at 7 k-points) and 36 s (bands at 81 k-points) on 16 vCPUs (Intel Xeon).", "Together these used 66 vCPU-minutes."]}}